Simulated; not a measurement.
{"formula": "Cu3NbS4", "space_group": "P-43m", "property": "point defect", "of": {"defect": "interstitial S"}, "method": {"name": "r²SCAN supercell at one k-point, searched from several starting structures in PBEsol, corrected for its size, and set against HSE06's band edges", "program": "VASP 6.6.1, with our DFT code for the band edges and the permittivity, and pydefect 0.10.1 for the correction", "known_error": "This sort of defect wasn't checked systematically, but donors' levels deeper than 0.1 eV were 0.4 eV from measured ones on average, and anion vacancies' 0.6 eV; formation energies were 0.5 eV off for Schottky and Frenkel pairs, nearly all in halides, and a like calculation of neutral oxygen vacancies was 0.8 eV off."}, "notes": ["Each charge's spin was chosen in PBEsol, at a k-point that splits degenerate levels, so a higher one may be the true one. Only its likeliest places were calculated, so a lower one may have been missed. Only the nearest neighbours are listed, so longer bonds may be left out. HSE06 often makes so wide a gap too narrow, by a few tenths of an eV or, in the widest, by over 2 eV, so levels may lie further from one edge or both than is given, and one just inside the true gap may be missed. The edges' error also passes into the formation energies of charged states, and of those with a shallow or localised carrier.", "The remaining notes are on the crystal's structure and ground state.", "r²SCAN puts Cu's and Ag's filled d levels too high, so such a compound's gap is typically 0.6 to 1.1 eV too narrow, and can close."], "structure": {"cell": {"a": 5.485}, "sites": [["Cu", "3c", 0, 0.5, 0.5], ["Nb", "1b", 0.5, 0.5, 0.5], ["S", "4e", 0.2568, 0.2568, 0.2568]], "relaxed_in": "r²SCAN", "starting_structure": "a measured one from the Crystallography Open Database"}, "values": {"host_band_gap_eV": 2.63, "stable_charges": null, "transition_levels": [{"charges": "+1/0", "above_valence_band_eV": null, "below_conduction_band_eV": null}], "formation_energy_with_fermi_level_at_valence_band_top_eV": {"+1": null, "0": 1.24, "-2": 6.8}, "formation_energy_with_fermi_level_in_mid_gap_eV": 1.24, "growth_for_these_energies": {"favours_the_defect": "most", "chemical_potentials_from_elements_at_0_K_eV": {"S": 0.0}, "in_equilibrium_with": ["elemental S"]}, "opposite_growth": {"chemical_potentials_from_elements_at_0_K_eV": {"S": -0.85}, "in_equilibrium_with": ["elemental Cu", "solid Cu₂Nb₃S₆ from our own calculations"], "adds_to_formation_energy_eV": 0.85}, "unpaired_electrons": {"+1": 1, "0": 0}}, "ground_state": {"method": "r²SCAN", "program": "our DFT code", "energy_above_hull_meV_per_atom": 0, "magnetic_order": "none"}, "notes_on_the_results": {"notes": ["Charges from +4 to −2 were calculated, in a supercell of 48 atoms whose images lie 9.5 Å apart. There, at one mean-value k-point, away from Γ, VASP relaxed 24 defect structures with PBEsol, and then, with r²SCAN, the best at each charge that the defect held. A relaxation stops, often at its first step in the second functional, once it is predicted to gain under 4 meV more in the first or 8 meV in the second, and that gain is counted. One that runs out of steps may have up to 50 meV left. The size correction (after Kumagai and Oba) uses a static permittivity of 6.4.", "Aligned by the mean electrostatic potential, HSE06's valence-band top lies 0.63 eV below r²SCAN's, and its conduction-band bottom 0.17 eV above r²SCAN's, whose gap is 1.83 eV with the supercell's settings. Unless it is said below, a deep level stays put while those edges move, so its depth changes by that edge's shift.", "No negative state was found to be stable in the gap (though the crossing (0/−1) lies only 0.11 eV inside the conduction band).", "At a charge of 0, it has 1 S at 2.09 Å, 1 Cu at 2.25 Å and 1 Nb at 2.54 Å, and one S atom has moved 1.1 Å away from it. At a charge of +1, with one unpaired electron and 50% of the atoms' spin on two S and one Cu, it has 1 S at 2.08 Å and 2 Cu at 2.25 to 2.52 Å, and one S atom has moved 1.1 Å away from it.", "At a charge of −2 it or the atoms near it can rearrange, but the best such structure that was found seems to miss being stable by 0.30 eV (which isn't settled) where it comes nearest: it has 3 Cu at 2.22 to 2.63 Å and 1 Nb at 2.55 Å, and one S atom has moved 0.8 Å away from it.", "The following capture's numbers are only for information, and aren't settled, since the energy of one of its two charges isn't. At a charge of +1 the defect can capture an electron from the conduction-band bottom, which frees 1.98 eV. The atoms then move, by 4.7 amu^½ Å in mass-weighted distance, and give 0.18 eV to phonons, so the emission peaks at 1.80 eV. By the forces that set off that motion, the phonons' mean energy is 22 meV. That makes the band 0.15 eV wide at half its height in the cold, and 0.24 eV at 300 K. The classical barrier to capture and the Huang–Rhys factor are too sensitive to the small forces that were left on the initial structure to be given. Any error in HSE06's gap passes into these energies. Stiff modes rule the phonons' mean energy, so a Huang–Rhys factor made from it would be a lower bound. In our tests in GaN, this method's emission peaks were 0.15 to 0.9 eV too low.", "This method gives each carrier all of its band edge's move from r²SCAN to HSE06, or none of it, though a carrier may really take a part. Carriers that several atoms near the defect share are given none, which may leave the calculated state too low at a charge of +2 and +1. Carriers in a wide orbital are given all of it, which raises the calculated state by 0.2 eV at a charge of −1, and may be too much. So the energy at a charge of +2 or +1 turns on that, and isn't settled. That leaves the list of stable charges and the level (+1/0) unsettled.", "These numbers aren't settled, and are only for information. The charges that came out stable are +1 and 0. With the Fermi level at the valence-band top, the formation energy came out at 1.40 eV at a charge of +2, 0.59 eV at +1 and 3.98 eV at −1. Counted from the valence-band top, the runs put the level (+1/0) at 0.65 eV."]}, "run_times": {"this_property": ["Our DFT code, r²SCAN single point (8 atoms, 54 k-points): 7 s on 4 vCPUs (AMD EPYC).", "Our DFT code, HSE06 single point with band energies (8 atoms, 54 k-points, bands at 5 k-points): 41 s on 16 vCPUs (AMD EPYC).", "Our DFT code, r²SCAN single point with band energies (8 atoms, 108 k-points, bands at 4 k-points): 8 s on 4 vCPUs (AMD EPYC).", "Our DFT code, r²SCAN DFPT Γ-point phonons, permittivity and Born charges with their ground state (8 atoms, 5×5×5 k-mesh, further k-points of its own for the field's response): 19 s on 16 vCPUs (AMD EPYC).", "pydefect, finite-size charge corrections, 25 runs: 2 to 4 s each on 4 vCPUs, summing to 71 s.", "Its runs, timed or not, include those on the perfect crystal, and any on an element, but not those behind its hull of competing phases."]}}